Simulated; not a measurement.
{"formula": "Pt3Cu2", "space_group": "P-3m1", "property": "relaxed structure and formation energy", "method": {"name": "r²SCAN", "program": "dft", "known_error": "On alloys and other crystals with few anions or none in our tests, it missed measured formation enthalpies by 0.05 eV per atom and volumes by 1.5% on average. Its competing phases and elements may have used any of our builds. Put on one zero, their energies agreed within 0.13 meV per atom in nine of ten, but about one magnetic run in fifty ended in another state."}, "notes": ["A learned potential took the relaxation's first steps, and DFT finished it. No distortion of lower symmetry was looked for, except any that an order of spins or orbitals brings, so the crystal may be unstable against one.", "The values with spin–orbit coupling rest on a further run, with no atom moved. All the others leave it out.", "The hull is built from a list of measured and predicted phases of these elements, in the same method. Most of those were relaxed by a learned potential and then loosely by DFT, which in a few left the potential's cell as it was.", "In our tests the cohesive energies of 22 transition metals missed by 0.4 eV per atom on average, and a compound carries its elements' errors in proportion.", "The states at the Fermi level are averaged over about 0.1 eV.", "A label such as Pt1 counts that element's sites, in the structure's order.", "The formation energy is relative to fcc Pt and fcc Cu."], "caution": "Some of these results are doubtful; see the notes after them.", "structure": {"cell": {"a": 2.712, "c": 10.993}, "sites": [["Pt", "1a", 0, 0, 0], ["Pt", "2d", "1/3", "2/3", 0.387], ["Cu", "2d", "1/3", "2/3", 0.8061]], "relaxed_in": "r²SCAN", "before_relaxation": {"source": "a calculated one from the Alexandria database", "space_group": "P-3m1", "cell": {"a": 2.736, "c": 11.132}, "sites": [["Pt", "1a", 0, 0, 0], ["Pt", "2d", "1/3", "2/3", 0.388], ["Cu", "2d", "1/3", "2/3", 0.8056]]}}, "values": {"formation_energy_eV_per_atom": -0.136, "energy_above_hull_meV_per_atom": 31, "cohesive_energy_eV_per_atom": 5.1, "band_gap_eV": 0.0, "states_at_fermi_level_per_eV_per_atom": 0.74, "unenhanced_sommerfeld_coefficient_mJ_per_K2_per_mol_of_atoms": 1.73, "density_g_per_cm3": 16.9, "volume_Å3_per_atom": 14.0, "magnetic_order": "none", "formation_energy_with_spin_orbit_eV_per_atom": -0.129, "band_gap_with_spin_orbit_eV": 0.0, "states_at_fermi_level_with_spin_orbit_per_eV_per_atom": 0.71, "dimensions_of_bonding": 3, "is_polar": false, "nearest_neighbours_Å": {"Pt–Cu": 2.64}, "neighbours": {"Pt1": "6 Cu at 2.64 Å and 6 Pt at 2.71 Å [cuboctahedron]", "Pt2": "3 Cu at 2.64 Å and 9 Pt (6 at 2.71 and 3 at 2.94 Å) [anticuboctahedron]", "Cu": "6 Pt at 2.64 Å and 6 Cu at 2.71 Å [cuboctahedron]"}, "lowest_mixture_of_other_formulas": [{"formula": "PtCu", "space_group": "R-3m", "share_of_atoms": 0.6, "formation_energy_eV_per_atom": -0.184, "structure_is_from": "the Materials Project"}, {"formula": "Pt3Cu", "space_group": "Cmmm", "share_of_atoms": 0.4, "formation_energy_eV_per_atom": -0.141, "structure_is_from": "Alexandria"}], "energy_above_that_mixture_meV_per_atom": 31}, "notes_on_the_results": {"notes": ["Another structure of this formula, one from Alexandria in space group R-3m, lies 13 meV per atom below the crystal. That structure has a formation energy of −0.150 eV per atom and 14.0 Å³ per atom, and is listed with 5 atoms in its primitive cell. On its own mesh of k-points, that structure's gap is zero in r²SCAN.", "No lower state came from starting with parallel or opposed spins."]}, "run_times": {"relaxation_and_ground_state": ["The learned potential PET-MAD, first guess at the structure, which DFT may not use (5 atoms): 20 s on 4 vCPUs (AMD EPYC).", "r²SCAN single point, 11 runs: from 6 s (5 atoms, 768 k-points, light settings) to 31 s (10 atoms, 338 k-points, spin-polarised, light settings) on 4 vCPUs (Intel Xeon), summing to 2.9 min.", "r²SCAN single point, 2 runs (10 atoms, spin-polarised, light settings): 7 s (392 k-points) and 21 s (384 k-points) on 16 vCPUs.", "r²SCAN relaxation (5 atoms, 784 k-points, 5 steps): 11 s on 4 vCPUs (Intel Xeon).", "r²SCAN relaxation (5 atoms, 1,620 k-points, 5 steps): 14 s on 16 vCPUs (Intel Xeon).", "r²SCAN single point with band energies (5 atoms, 900 k-points, bands at 308 k-points): 10 s on 4 vCPUs (Intel Xeon).", "r²SCAN single point with density of states (5 atoms, 324 k-points, 2,592-point k-mesh for the density of states): 12 s on 4 vCPUs (Intel Xeon).", "r²SCAN+SOC single point with density of states (5 atoms, 324 k-points, 2,592-point k-mesh for the density of states): 25 s on 16 vCPUs (Intel Xeon).", "Together these used 33 vCPU-minutes."]}}